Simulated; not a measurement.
{"formula": "Nb2Rh2GaSb", "space_group": "I-42d", "property": "surface energy and band edges", "of": {"face": "(1 1 0)", "termination": "Nb2Rh2GaSb, with Nb2Rh2GaSb at 2.15 Å beneath it as cut"}, "method": {"name": "r²SCAN on a slab, with HSE06 for the band edges that are marked so", "program": "dft", "known_error": "In our tests on ten faces, ionisation energies were on average 0.4 eV off in HSE06 and 0.8 in r²SCAN, and up to 1.1 and 1.7 too low (MgO), and seven faces' affinities 0.3 and 0.4 eV off on average, and up to 0.9 and 1.2; the surface energy is untested."}, "notes": ["The band edges given are the crystal's own.", "The surface stress is rough: in our test on one face of a metal, it went from 0.8 to 1.9 N/m with the mesh and the thickness.", "The slab is bare and stoichiometric. A learned potential (PET-OMat) chose its cut and starting positions, from which r²SCAN relaxed it, with its middle held. A reconstruction may have been missed.", "The values leave out spin–orbit coupling.", "The remaining notes are on the crystal's structure and ground state.", "In an intermetallic compound, boride, carbide or silicide of a transition metal, the gap in r²SCAN can be too wide as well as too narrow."], "caution": "Some of these results are doubtful; see the notes after them.", "values": {"surface_energy_J_per_m2": 2.1, "ionisation_energy_eV": 4.4, "electron_affinity_eV": 3.89, "ionisation_energy_hse06_eV": 4.48, "electron_affinity_hse06_eV": 3.58, "work_function_eV": 4.16, "gap_at_face_eV": 0.0, "tensile_surface_stress_averaged_over_directions_N_per_m": 1.4, "outer_atoms_move_out_from_slab_middle_A": {"Rh": -0.15, "Nb": -0.1, "Sb": 0.27, "Ga": -0.19}}, "structure": {"cell": {"a": 6.069, "c": 12.111}, "sites": [["Nb", "8c", 0, 0, 0.2441], ["Rh", "8d", 0.2461, 0.25, 0.125], ["Ga", "4a", 0, 0, 0], ["Sb", "4b", 0, 0, 0.5]], "relaxed_in": "r²SCAN", "starting_structure": "a calculated one from the Open Quantum Materials Database", "slab": {"atoms": 60, "thickness_A": 21.5, "surface_cell": {"a": 7.42, "b": 7.42, "gamma": 109.4}}}, "ground_state": {"method": "r²SCAN", "program": "dft", "energy_above_hull_meV_per_atom": 3, "magnetic_order": "none"}, "notes_on_the_results": {"notes": ["The face has states of its own at the Fermi level. Moments or a larger reconstruction could open a gap and lower the energy.", "The band edges in HSE06 rest on its gap for the crystal, of 0.90 eV. In our tests on eight semiconductors of Ru or Ir, HSE06's gaps were 0.3 eV wider than measured on average, and r²SCAN's were the nearer in six.", "HSE06 was run on a mesh that is coarse for a slab with no gap, so its band edges are less sure.", "The cut breaks 7.7 Nb–Ga (3.04 Å), 7.7 Nb–Rh (2.57 to 2.68 Å), 7.7 Nb–Sb (3.04 Å), 3.8 Rh–Ga (2.61 Å) and 3.8 Rh–Sb (2.64 Å) bonds per nm², for the two new faces together."]}, "run_times": {"this_property": ["The learned potential PET-OMat, first guess at the structure, which DFT may not use (12 atoms): 11 s on 4 vCPUs (AMD EPYC).", "The learned potential PET-OMat, screening and relaxations of candidate slabs, 4 runs (at most 128 atoms): from 30 s (1 face) to 3.9 min (13 faces) on 16 vCPUs, summing to 6.2 min.", "r²SCAN relaxation in a fixed cell, 18 runs (cell with vacuum): from 22 s (24 atoms, 16 k-points, 7 steps) to 5.6 min (72 atoms, 20 k-points, 6 steps) on 16 vCPUs, summing to 25 min.", "r²SCAN single point, 28 runs: from 12 s (24 atoms, 12 k-points, cell with vacuum) to 5.7 min (72 atoms, 36 k-points, cell with vacuum) on 16 vCPUs, summing to 41 min.", "r²SCAN single point, 4 runs: from 31 s (24 atoms, 16 k-points, cell with vacuum) to 43 s (12 atoms, 140 k-points) on 4 vCPUs, summing to 2.4 min.", "r²SCAN single point with band energies, 2 runs (cell with vacuum): 3.7 min (72 atoms, 36 k-points, bands at 14 k-points) and 4.5 min (60 atoms, 64 k-points, bands at 20 k-points) on 16 vCPUs (AMD EPYC).", "r²SCAN single point with band energies (12 atoms, 75 k-points, bands at 1 k-point): 9 s on 4 vCPUs (AMD EPYC).", "HSE06 single point with band energies (12 atoms, 75 k-points, bands at 3 k-points): 47 s on 16 vCPUs (AMD EPYC).", "HSE06 single point, 6 runs (cell with vacuum): from 1.7 min (24 atoms, 12 k-points) to 9.4 min (48 atoms, 8 k-points) on 16 vCPUs, summing to 22 min.", "Together these used 28 vCPU-hours.", "These runs were for 6 cuts of its faces together."]}}